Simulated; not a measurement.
{"formula": "CaSc4Pd5", "space_group": "P4/mmm", "property": "orbital make-up of the electronic states", "method": {"name": "r²SCAN, with Löwdin's projections of the states", "program": "our DFT code", "known_error": "In our tests on 61 crystals, our DFT code and VASP agreed within 0.05 eV on a centre and 1 point on a share nine times in ten, but another choice of orbitals often changes a share by 10 to 60% of itself, and typically moves a centre by 0.1 eV, or by 0.3 for an early metal's d and 0.7 for a metal's p."}, "notes": ["Our DFT code projects the states on free atoms' orbitals, made orthogonal by Löwdin's method, and our own script averages over energy, so counts and shares are approximate.", "A shell's centre is the mean energy of the middle 80% of its filled states, over all its element's atoms, and its marks are the means around their 10% and 90% points. Its count includes its share of the bonds, so a formally empty shell has one too.", "Energies are from the Fermi level, and states are counted down to −12 eV, or −17 for Sc 3d. A shell may have gaps between its marks, so its centre is a mean and needn't be a level. Weight in a distant band can pull a mark far out, and the centre too.", "Densities of states are of both spins, and are converged to about 5%, except beside narrow peaks and in dips. Those at the Fermi level are averaged over about 0.1 eV, so beside a steep edge they take in its tail.", "The rest of the states lies in shells that aren't named, such as most elements' outer s, or in no orbital, as between the atoms. Most metals' empty p shells aren't projected on, so their neighbours' counts and shares take in part of that weight.", "The empty d shell of Ca is projected on for the shares, and not for the counts.", "The d shells of Ca and Sc are wide enough to take in part of the neighbours' states, so their weight in the filled states and at the Fermi level can be too high."], "values": {"filled_shells": {"Sc 3d": {"electrons_per_atom": 1.7, "centre_eV": -2.47, "lower_mark_eV": -4.5, "upper_mark_eV": -0.3}, "Pd 4d": {"electrons_per_atom": 9.3, "centre_eV": -3.57, "lower_mark_eV": -4.5, "upper_mark_eV": -2.5}}, "states_at_the_fermi_level_per_eV_per_atom": 0.53, "mean_states_per_eV_per_atom_in_ranges_from_the_fermi_level": {"−1.5 to 0 eV": 0.46, "−0.3 to 0 eV": 0.52, "0 to 0.3 eV": 0.56, "0 to 1.5 eV": 0.95}, "shares_at_the_fermi_level_percent": {"Sc 3d": 48, "Pd 4d": 13, "Ca 3d": 8, "the rest": 31}, "states_at_the_fermi_level_per_eV_per_atom_of_its_element": {"Ca 3d": 0.43, "Sc 3d": 0.64, "Pd 4d": 0.13}}, "structure": {"cell": {"a": 3.326, "c": 16.846}, "sites": [["Ca", "1a", 0, 0, 0], ["Sc", "2g", 0, 0, 0.2096], ["Sc", "2g", 0, 0, 0.4036], ["Pd", "1d", 0.5, 0.5, 0.5], ["Pd", "2h", 0.5, 0.5, 0.1242], ["Pd", "2h", 0.5, 0.5, 0.3108]], "relaxed_in": "r²SCAN", "starting_structure": "a calculated one from the Alexandria database"}, "ground_state": {"method": "r²SCAN", "program": "our DFT code", "energy_above_hull_meV_per_atom": 0, "magnetic_order": "none"}, "notes_on_the_results": {"notes": ["Within 1.5 eV of the Fermi level the density of states, per eV and atom and averaged over about 0.1 eV, is highest (1.55) at +1.10 eV. Within 1.5 eV of the Fermi level it is lowest (0.34) at the lower end of that range."]}, "run_times": {"this_property": ["Our DFT code, r²SCAN single point with density of states, 2 runs (10 atoms, 363 k-points, 1,600-point k-mesh for the density of states): 20 to 24 s each on 16 vCPUs (AMD EPYC).", "Of these, the runs added for the analysis of the shells (methods run: r²SCAN) used 6.4 vCPU-minutes.", "Of these, the runs added for the analysis of the Fermi level (methods run: r²SCAN) used 5.3 vCPU-minutes.", "A calculation may also rest on runs that weren't added for it."]}}